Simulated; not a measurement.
{"formula": "NaH", "space_group": "Fm-3m", "property": "relaxed structure and ground state", "method": {"name": "OFR2", "program": "VASP 6.6.1", "in_general": "The crystal is relaxed with density functional theory in VASP, a plane-wave PAW code, using OFR2, a meta-GGA functional that takes the density's Laplacian in place of the orbitals' kinetic energy, with spin. DFT starts from a learned potential's guess (PET-MAD or PET-OMat) where that lies near the starting structure, and from the starting structure too where the guess goes far. A few collinear magnetic orders are tried wherever a moment survives, and the relaxation keeps the starting symmetry unless such an order lowers it. All this is at 0 K, for perfectly ordered crystals, without zero-point energy, spin–orbit coupling, a Hubbard U or long-range dispersion forces. VASP gives the energies, forces and stresses, and our own optimiser moves the atoms and the cell, with the stress corrected for the finite cutoff. In our tests 14 of 17 magnets with up to four atoms gave a result, for 4 to 38 core-hours each, and most larger ones hadn't after three hours on 16 CPUs. Its stress missed its energy's slope by enough to move the volumes of elemental H, Mn and Fe by 4 to 5%, and its forces on Zr were noisy by up to 0.08 eV/Å. Two elements that it doesn't take here converged in it to energies that seem too low by over 0.1 eV per atom, and a compound could do the same.", "caveats": ["In our tests this functional took one or more elements, which it isn't run on, to energies that seem too low by over 0.1 eV per atom. A compound could do the same."]}, "structure": {"cell": {"a": 4.765}, "sites": [["Na", "4a", 0, 0, 0], ["H", "4b", 0.5, 0.5, 0.5]], "relaxed_in": "OFR2", "starting_structure": "a measured one from the Crystallography Open Database", "before_relaxation": {"space_group": "Fm-3m", "cell": {"a": 4.88}, "sites": [["Na", "4a", 0, 0, 0], ["H", "4b", 0.5, 0.5, 0.5]]}}, "values": {"volume_Å3_per_atom": 13.53, "density_g_per_cm3": 1.47, "formation_energy_eV_per_atom": -0.258, "band_gap_eV": 4.11, "least_direct_gap_eV": 4.97, "magnetic_order": "none"}, "measured": ["Measured at an unlisted temperature: a = 4.880 Å (Wyckoff, Crystal Structures, volume 1, 1963; COD 9008680). The relaxed volume is 6.9% smaller."], "notes_on_the_results": {"notes": ["Relaxed NaH: space group Fm-3m, 2 atoms in the primitive cell, 13.53 Å³ per atom, 1.47 g/cm³", "Neighbours: Na has 6 H at 2.38 Å [NaH₆ octahedron]. H has 6 Na at 2.38 Å. The shortest Na–Na distance is 3.37 Å.", "Formation energy: −0.258 eV per atom, from bcc Na (space group Im-3m) and H₂ molecules.", "Magnetism: no moments survive from a start with parallel spins.", "Band gap (OFR2): 4.11 eV, indirect, from W to L. The least direct gap is 4.97 eV, at L."]}, "run_times": {"this_calculation": ["VASP, OFR2 single point, 2 runs (2 atoms): 32 s (6×6×6 k-mesh, spin-polarised, light settings) and 33 s (9×9×9 k-mesh) on 4 vCPUs (AMD EPYC).", "The learned potential PET-OMat, finite-difference Hessian to precondition DFT's relaxation (2 atoms): 9 s on 4 vCPUs (AMD EPYC).", "VASP, OFR2 relaxation (2 atoms, 6×6×6 k-mesh, 3 steps): 79 s on 4 vCPUs (AMD EPYC).", "VASP, OFR2 single point with band energies (2 atoms, 7×7×7 k-mesh, bands at 80 k-points): 69 s on 4 vCPUs (AMD EPYC).", "Together these used 15 vCPU-minutes."]}}